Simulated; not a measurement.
{"series": "Loss of iBu from Hf(iBu)Z3 as a radical, in the gas", "what_changes": "the ligand Z, which stays", "about": "These values are gathered from the members' own records, and the series may have further members that aren't given here. A pair of members is compared in the methods that have both. The methods disagree on it if two put it in opposite orders, each by more than any stated margin, and it's otherwise too close to tell if one is within that margin. Signs are counted likewise. A percentage is null where the mean size is within the margin. Agreement between methods doesn't show that they're right.", "quantities": [{"quantity": "the reaction's enthalpy at 298 K, in kJ/mol", "methods_and_checks": ["Single points, in Gaussian bases, on PBE0-D3(BJ) structures, with shared vibrational and spin–orbit terms. CCSD(T) is in a triple-zeta basis, with MP2's correction to quadruple zeta. A member may never have been made. The check that follows covers only the members that are marked as within it. On 30 measured transition metals' bond enthalpies (nearly all to F, Cl or methyl, and none of them to Zr or Hf), ωB97M-V is off by a mean of 18 kJ/mol (4.8%), and passes the marks that were set beforehand."], "members": [{"member": "Hf(iBu)4 (Z = iBu, isobutyl)", "ωB97M-V": 334.7, "PBE0-D3(BJ)": 315.1, "r²SCAN-D4": 304.3, "ωB97M(2)": 334.6}, {"member": "Hf(iBu)Cl3 (Z = Cl)", "ωB97M-V": 310.8, "PBE0-D3(BJ)": 299.9, "r²SCAN-D4": 288.9, "ωB97M(2)": 315.7, "CCSD(T)": 309.9}, {"member": "Hf(iBu)(NMe2)3 (Z = NMe2, dimethylamido)", "ωB97M-V": 326.2, "PBE0-D3(BJ)": 305.3, "r²SCAN-D4": 290.5, "ωB97M(2)": 325.5}, {"member": "Hf(iBu)(OMe)3 (Z = OMe, methoxo)", "ωB97M-V": 310.3, "PBE0-D3(BJ)": 292.8, "r²SCAN-D4": 279.4, "ωB97M(2)": 309.0, "CCSD(T)": 305.7}], "agreement": {"margin": 4.0, "all methods": {"on_each_member's_sign": {"agree": 4, "disagree": 0}, "on_each_pair's_order": {"agree": 4, "disagree": 0, "too_close_to_tell": 2}}, "PBE0-D3(BJ) against ωB97M-V": {"on_each_member's_sign": {"agree": 4, "disagree": 0}, "on_each_pair's_order": {"agree": 5, "disagree": 0, "too_close_to_tell": 1}, "mean_difference": -17.2, "mean_absolute_difference_as_percent_of_the_mean_size": 5.4, "mean_absolute_difference_in_changes_between_members_as_percent_of_their_mean_size": 36.2}, "r²SCAN-D4 against ωB97M-V": {"on_each_member's_sign": {"agree": 4, "disagree": 0}, "on_each_pair's_order": {"agree": 4, "disagree": 0, "too_close_to_tell": 2}, "mean_difference": -29.7, "mean_absolute_difference_as_percent_of_the_mean_size": 9.3, "mean_absolute_difference_in_changes_between_members_as_percent_of_their_mean_size": 47.3}, "ωB97M(2) against ωB97M-V": {"on_each_member's_sign": {"agree": 4, "disagree": 0}, "on_each_pair's_order": {"agree": 5, "disagree": 0, "too_close_to_tell": 1}, "mean_difference": 0.7, "mean_absolute_difference_as_percent_of_the_mean_size": 0.5, "mean_absolute_difference_in_changes_between_members_as_percent_of_their_mean_size": 21.7}, "CCSD(T) against ωB97M-V": {"on_each_member's_sign": {"agree": 2, "disagree": 0}, "on_each_pair's_order": {"agree": 0, "disagree": 0, "too_close_to_tell": 1}, "mean_difference": -2.75, "mean_absolute_difference_as_percent_of_the_mean_size": 0.9, "mean_absolute_difference_in_changes_between_members_as_percent_of_their_mean_size": null}}}, {"quantity": "the length of the bond that breaks, in Å", "methods_and_checks": ["Relaxed in PBE0-D3(BJ), in the DFT code. On 33 measured gas-phase bond lengths, PBE0-D3(BJ) is off by a mean of 0.009 Å (0.5%), and passes the marks that were set beforehand."], "members": [{"member": "Hf(iBu)4 (Z = iBu, isobutyl)", "PBE0-D3(BJ)": 2.21}, {"member": "Hf(iBu)Cl3 (Z = Cl)", "PBE0-D3(BJ)": 2.15}, {"member": "Hf(iBu)(NMe2)3 (Z = NMe2, dimethylamido)", "PBE0-D3(BJ)": 2.247}, {"member": "Hf(iBu)(OMe)3 (Z = OMe, methoxo)", "PBE0-D3(BJ)": 2.235}]}]}